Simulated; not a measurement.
{"property": "capture of carriers at a defect's level", "host": "wurtzite AlN", "formula": "AlN", "space_group": "P6_3mc", "defect": "Li on a site of Al next to Ti on a site of Al", "symbol": "Li_Al–Ti_Al", "level": "(-1/-2)", "series": ["Capture at the levels of Li_Al–Ti_Al in wurtzite AlN", "Capture at the (-1/-2) level of Li_Al in wurtzite AlN, alone and with a neighbouring defect", "Capture at the (-1/-2) level of Ti_Al in wurtzite AlN, alone and with a neighbouring defect"], "method": "Every value is calculated by DFT, and not measured, in our plane-wave PAW DFT code. Each is under its method's name: the screened hybrid HSE06; DD-r²SCAN, which is r²SCAN with a share of 1/ε∞ = 0.236 of unscreened exact exchange; the middle-range hybrid HISS; or plain r²SCAN, whose gap is too narrow. The cell has 160 sites, on r²SCAN's lattice, with one mean-value k-point and smooth cutoffs centred on 480 eV (HSE06 and HISS) and 510 eV (DD-r²SCAN and r²SCAN). Each charge's start came from a search of many sites, shapes and spins in r²SCAN and HSE06, on an earlier build. HSE06 relaxed those starts. To find two states that a downhill path joins, one charge's structure is then given the other charge and relaxed. Each method relaxed both states at those spins, and followed each along the line through the minima, with closed shells kept unpolarised. Lower electronic states were searched for at both minima's structures, and not at the other points. The points take a looser SCF tolerance than the default, which moved a test's energy by under 0.2 meV. Where the carrier leaves its orbital on the defect, the difference of the two curves is extended as a straight line. Levels have Kumagai and Oba's correction (Phys. Rev. B 89, 195205), and count from that method's own band edges. The ions beyond the cell are added, as a second vibration that a point charge displaces, to the relaxation energies, Huang–Rhys factors, light, barriers and cross-sections. Cross-sections follow Alkauskas, Yan and Van de Walle (Phys. Rev. B 90, 075202), on each method's anharmonic curves. All take HSE06's electron–phonon coupling with the bands within 26 meV of the edge, uncorrected for the cell's charge, and a point charge's Sommerfeld factor at HSE06's harmonic mean mass. That analysis is by our own code. There is no spin–orbit coupling, dispersion term, vibrational entropy or narrowing of the gap by vibrations.", "lab_check": {"result": "This kind missed most of the marks that were set before it was compared with measurements. Only its levels passed. The figures are HSE06's, mostly for Si, Ge and GaN, and no gate oxide or silicon nitride was checked.", "levels": "Passed in HSE06 and DD-r²SCAN, and missed in the other two. 55 of 57 were found, and missed by 0.13 eV on average (10% of the gap), and by up to 0.67. DD-r²SCAN's missed by 0.13, HISS's by 0.18 and r²SCAN's by 0.28. Differences within a host missed by 0.14 eV, which is 90% of their mean size, though those over 0.2 eV had the right sign in 93% of pairs. The only three in oxides (Ga₂O₃ and ZnO) were all about 0.4 eV too shallow (34 to 71% of their depth). HSE06's gaps of GaN and AlN are 8% too narrow, and the other hybrids' 5 to 16% too wide. Oxides' gaps may be further off.", "relaxation_energies": "Missed. 20 were too large by 0.17 eV on average (53% of the measured mean), as an offset and not a factor, and the other hybrids' were larger still. In GaN about 0.07 eV of that comes from how the measured ones are defined. Changes within a host were good to 28%, and those over 0.1 eV had the right sign in 96% of pairs. Ten phonon energies were 37% too low, largely as they leave out the ions beyond the cell.", "light": "Missed. All 16 energies were too low, by 0.45 eV on average (17%; DD-r²SCAN's missed by 12% and HISS's by 11%) and by up to 1.3 in ZnO, though changes over 0.2 eV within a host all had the right sign. Ten widths in GaN were within 11% on average, but their order was unreliable.", "cross_sections": "Missed badly. 30 of 44 got a value. The 16 that release under three times their relaxation energy were off by a median factor of 10, and by up to 10⁵. The other 14 were off by a median factor of about 6,000, and by up to 10¹⁰ or more, nearly all too low, as were all 7 at attractive centres.", "barriers": "Missed. The cross-sections' own had a value for only 11, which missed by 0.02 eV on average, or as much as their size. Of the 16 classical barriers on the curves, 8 were under 0.1 eV, and the rest were 0.12 to 2.3 eV. So a high barrier or a small cross-section here doesn't show that the real capture is slow."}, "known_error": "A random sample, of 69 levels of 25 defects, was repeated in HSE06 in a cell about twice as large, at one k-point. In gaps over 2 eV the levels moved by 0.3% of the gap on average, the relaxation energies by 1.5% of their mean and the barriers by 5% of theirs. In narrower gaps those were 1.3%, 7% and 27%, the last mostly in a few cases. Cross-sections typically moved under twofold, but at worst by over 10⁵ (in Ge). By the later, fuller set of those repeats, about one in nine distances between the minima, and one in seven Huang–Rhys factors, moved by 10% or more. Searching 26 crossings in all coordinates changed their barriers by about 20% of their mean, and lowered 5 by over 0.1 eV. In a small cell, VASP's HSE06 repeated 172 sums of the two relaxation energies to 0.3% of their mean in the wider gaps, and to 0.5% in the narrower. In one more it ended in another electronic state, and was 55% higher. A barrier that rests on an extended curve is rough. Searching 61 defects again, with three times the random moves, found a lower state at 7 of their 183 stable charges (4%).", "definitions": "Q is the mass-weighted distance along the straight line from the higher charge's minimum (x = 0) to the lower's (x = 1). A charge's relaxation energy is its energy at the other's structure above its own minimum. Its phonon energy is from the cell's curvature along Q about that minimum, and its Huang–Rhys factor counts the phonons in its relaxation. A barrier on the curves is the least classical energy at which the two states meet, with the carrier at its band's edge. Tunnelling or a crossing off the line can make a real activation energy far lower, and a repulsive centre's field adds to it. Marcus's is (released − λ)²/4λ, for the mean relaxation energy λ, where the two are within twofold. A capture is inverted if it releases more than the final charge's relaxation energy. Light's energies are vertical ones, between the level and that band's edge. They're given where they lie in the gap and both charges keep the carrier on the defect, and don't show that it glows. A width is at half height, for a Gaussian. It takes one vibration along the line for all those in the cell, and so is narrower than they would give wherever soft and stiff ones both take part. A cross-section is for direct capture by many phonons alone, into one final structure, and is the coefficient over √(3kT/m), with the density-of-states mass. It leaves out capture through excited or hydrogen-like states, other vibrations, Auger capture and light, so a real one can be far larger. The carrier is taken to be in its band, though many oxides trap holes by themselves. A host's atom between the sites, with an empty site beside it, has sometimes just swung aside by about 1 Å, with its bonds whole. A small v is a vacancy.", "band_gap_eV": {"HSE06": 5.59, "DD-r²SCAN": 6.65, "HISS": 6.62, "r²SCAN": 4.91}, "level_above_valence_band_eV": {"HSE06": 4.55, "DD-r²SCAN": 4.93, "HISS": 4.72, "r²SCAN": 4.21}, "distance_between_the_minima_u½Å": {"HSE06": 1.41, "DD-r²SCAN": 1.44, "HISS": 1.41, "r²SCAN": 1.43}, "longest_move_of_an_atom_Å": {"HSE06": 0.15, "DD-r²SCAN": 0.15, "HISS": 0.14, "r²SCAN": 0.15}, "part_of_each_relaxation_energy_from_ions_beyond_the_cell_eV": 0.2, "states": [{"charge": -1, "net_spin_μB": 0, "structure_in_HSE06": "One Ti lies on a 4-fold site of Al, with 4 N at 1.82 to 1.97 Å. One Li lies on a 4-fold site of Al, with 4 N at 1.99 to 2.12 Å. Those two atoms are 3.04 Å apart.", "relaxation_energy_eV": {"HSE06": 0.86, "DD-r²SCAN": 0.91, "HISS": 0.96, "r²SCAN": 0.8}, "phonon_energy_meV": {"HSE06": 56, "DD-r²SCAN": 57, "HISS": 60, "r²SCAN": 53}, "Huang_Rhys_factor": {"HSE06": 14.0, "DD-r²SCAN": 14.0, "HISS": 14.0, "r²SCAN": 13.0}}, {"charge": -2, "net_spin_μB": 1, "structure_in_HSE06": "One Ti lies on a 4-fold site of Al, with 4 N at 1.86 to 2.16 Å. One Li lies on a 4-fold site of Al, with 4 N at 2.00 to 2.08 Å. Those two atoms are 2.89 Å apart.", "relaxation_energy_eV": {"HSE06": 0.86, "DD-r²SCAN": 0.92, "HISS": 0.96, "r²SCAN": 0.79}, "phonon_energy_meV": {"HSE06": 51, "DD-r²SCAN": 52, "HISS": 55, "r²SCAN": 48}, "Huang_Rhys_factor": {"HSE06": 15.0, "DD-r²SCAN": 16.0, "HISS": 16.0, "r²SCAN": 14.0}}], "electron_capture": {"reaction": "Li_Al–Ti_Al(-1) + e⁻ → Li_Al–Ti_Al(-2)", "centre": "repulsive", "energy_released_eV": {"HSE06": 1.04, "DD-r²SCAN": 1.71, "HISS": 1.9, "r²SCAN": 0.7}, "barrier_on_the_curves_eV": {"HSE06": 0.01, "r²SCAN": 0.0}, "Marcus's_barrier_eV": {"HSE06": 0.01, "DD-r²SCAN": 0.17, "HISS": 0.23, "r²SCAN": 0.0}, "emitted_light_eV": {"HSE06": 0.18, "DD-r²SCAN": 0.8, "HISS": 0.94}, "its_width_at_0_K_eV": {"DD-r²SCAN": 0.58, "HISS": 0.61}, "absorbed_light_that_frees_the_carrier_eV": {"HSE06": 1.9, "DD-r²SCAN": 2.63, "HISS": 2.86, "r²SCAN": 1.5}, "doubts_on_the_cross_section": "The coupling along the line is very weak, as it is where symmetry forbids it, so other vibrations, or a band just past the edge, may carry the capture.", "direct_multiphonon_cross_section_at_300_K_cm²": {"HSE06": 2.3e-21, "DD-r²SCAN": 9.5e-23, "HISS": 3.5e-23, "r²SCAN": 2.6e-21}, "its_range_among_the_hybrids_in_decades": 1.8, "in_HSE06": {"coupling_eV_per_u½Å": 0.0004, "coupling_taken_at": "Li_Al–Ti_Al(-2)", "Sommerfeld_factor_at_300_K": 0.0077, "coefficient_at_300_K_cm³_per_s": 4.9e-14, "cross_section_cm²": {"150 K": 5.5e-22, "450 K": 4.2e-21}, "its_activation_energy_near_300_K_eV": 0.04}}, "hole_capture": {"reaction": "Li_Al–Ti_Al(-2) + h⁺ → Li_Al–Ti_Al(-1)", "centre": "attractive", "energy_released_eV": {"HSE06": 4.55, "DD-r²SCAN": 4.93, "HISS": 4.72, "r²SCAN": 4.21}, "barrier_on_the_curves_eV": {"HSE06": "over 2.5", "DD-r²SCAN": "over 2.5", "HISS": "over 2.5", "r²SCAN": "over 2.5"}, "Marcus's_barrier_eV": {"HSE06": "over 2.5", "DD-r²SCAN": "over 2.5", "HISS": "over 2.5", "r²SCAN": "over 2.5"}, "emitted_light_eV": {"HSE06": 3.69, "DD-r²SCAN": 4.02, "HISS": 3.76, "r²SCAN": 3.41}, "its_width_at_0_K_eV": {"HSE06": 0.55, "DD-r²SCAN": 0.57, "HISS": 0.58, "r²SCAN": 0.53}, "absorbed_light_that_frees_the_carrier_eV": {"HSE06": 5.41, "DD-r²SCAN": 5.85, "HISS": 5.68}, "doubts_on_the_cross_section": "In HSE06 the capture releases over three times its relaxation energy, where one vibration gives far too little, and other routes usually take over. The coupling along the line is very weak, as it is where symmetry forbids it, so other vibrations, or a band just past the edge, may carry the capture. An attractive centre often captures much faster through its hydrogen-like states.", "direct_multiphonon_cross_section_at_300_K_cm²": {"HSE06": "under 1e-24", "DD-r²SCAN": "under 1e-24", "HISS": "under 1e-24", "r²SCAN": "under 1e-24"}, "in_HSE06": {"coupling_eV_per_u½Å": 0.0006, "coupling_taken_at": "Li_Al–Ti_Al(-1)", "Sommerfeld_factor_at_300_K": 32.0}}, "agreement_between_methods": {"the_level_lies": {"in the gap's upper half": "HSE06, DD-r²SCAN, HISS and r²SCAN"}, "the_lower_barrier_on_the_curves_is": {"the electron's": "HSE06, DD-r²SCAN, HISS and r²SCAN"}, "the_electron's_capture_is": {"inverted": "HSE06, DD-r²SCAN and HISS", "not inverted": "r²SCAN"}, "the_hole's_capture_is": {"inverted": "HSE06, DD-r²SCAN, HISS and r²SCAN"}, "range_of_λ_among_the_hybrids_as_percent_of_its_mean": 11}, "atoms_in_HSE06": {"orbital_that_takes_the_carrier": "By Löwdin's projections at x = 0.5 and one k-point, which can make like atoms differ, it has 84% on Ti1 (mostly d), and 0% on the half of the atoms that is furthest from the defect.", "bonds_and_near_distances_that_change_most_Å_from_-1_to_-2": ["N4–Ti1 1.975 → 2.158", "N7–Ti1 2.979 → 2.803", "N3–Ti1 1.932 → 2.029", "N2–Ti1 1.932 → 2.029", "Al1–N2 1.937 → 1.886", "Al2–N3 1.937 → 1.886"], "columns": "atom | place at x = 0, in Å from the defect's middle | move to x = 1, in Å | moments at x = 0 and 1, in μB | Bader charges likewise", "nearest_atoms": ["Ti1 | 0.00 -0.90 1.23 | 0.00 0.06 -0.13 | 0.00 0.83 | 2.10 1.82", "Li1 | 0.00 0.90 -1.23 | 0.00 0.03 0.03 | 0.00 0.00 | 0.87 0.86", "N1 | 0.00 0.89 0.90 | 0.00 0.12 -0.02 | 0.00 -0.01 | -2.05 -2.17", "N2 | 1.61 -1.83 0.72 | 0.07 -0.06 -0.03 | 0.00 0.02 | -2.25 -2.35", "N3 | -1.61 -1.83 0.71 | -0.07 -0.06 -0.03 | 0.00 0.02 | -2.25 -2.35", "N4 | 0.00 -0.94 3.20 | 0.00 0.01 0.05 | 0.00 0.02 | -2.26 -2.37", "N5 | 1.66 1.84 -1.78 | 0.01 0.01 -0.01 | 0.00 0.00 | -2.44 -2.45", "N6 | -1.66 1.84 -1.79 | -0.01 0.01 -0.01 | 0.00 0.00 | -2.44 -2.45", "N7 | 0.00 -1.05 -1.75 | 0.00 -0.01 0.05 | 0.00 0.00 | -2.44 -2.44", "Al1 | 1.56 -1.82 -1.22 | 0.02 -0.02 0.03 | 0.00 0.01 | 2.48 2.48", "Al2 | -1.56 -1.82 -1.22 | -0.02 -0.02 0.03 | 0.00 0.01 | 2.48 2.48"]}, "curves_in_HSE06": {"columns": "x | Q in u½Å | the cell's energy in eV above its own minimum, of Li_Al–Ti_Al(-1) | of Li_Al–Ti_Al(-2). Brackets mark a point that the curve leaves out, as one charge's electrons are changing their state there or before it, and a dash one that wasn't obtained.", "points": ["-1.68 | -2.37 | 2.626 | –", "-1.27 | -1.79 | 1.423 | (3.580)", "-0.86 | -1.22 | 0.621 | 2.404", "-0.44 | -0.63 | 0.155 | 1.411", "0.00 | 0.00 | 0.000 | 0.658", "0.25 | 0.35 | 0.045 | 0.364", "0.50 | 0.71 | 0.176 | 0.159", "0.75 | 1.06 | 0.383 | 0.039", "1.00 | 1.41 | 0.662 | 0.000", "1.47 | 2.08 | 1.359 | 0.132", "2.01 | 2.84 | 2.397 | 0.587", "2.58 | 3.64 | 3.731 | 1.386", "3.19 | 4.51 | 5.408 | 2.587"]}, "host_crystal": {"primitive_cell_Å": ["3.1071 0.0000 0.0000", "-1.5536 2.6908 0.0000", "0.0000 0.0000 4.9789"], "supercell_matrix": [[-4, 0, 0], [1, -2, 2], [2, 5, 0]], "nearest_image_Å": 12.4, "means_over_directions_in_r²SCAN": {"optical_permittivity": 4.24, "static_permittivity": 8.23, "mean_longitudinal_optical_phonon_meV": 113}, "masses_of_one_band_and_valley_in_HSE06": {"electron": {"density_of_states": 0.3, "harmonic_mean": 0.3}, "hole": {"density_of_states": 1.6, "harmonic_mean": 0.64}}}, "run_times": ["HSE06 relaxation and search for lower electronic states in our DFT code, 3 runs (160 atoms): 18 to 36 s each on one H100.", "HSE06 in our DFT code: both charges' relaxations, the points of both curves, and the searches for lower electronic states (160 atoms): 142 s on one H100.", "HSE06 relaxation of the perfect supercell, and band edges in the primitive cell, in our DFT code (160 atoms): 16 s on one H200.", "HSE06 electron–phonon couplings with the band edges in our DFT code (160 atoms): 97 s on one H100.", "DD-r²SCAN in our DFT code: both charges' relaxations, the points of both curves, and the searches for lower electronic states (160 atoms): 179 s on one H100.", "DD-r²SCAN relaxation of the perfect supercell, and band edges in the primitive cell, in our DFT code (160 atoms): 17 s on one H200.", "HISS in our DFT code: both charges' relaxations, the points of both curves, and the searches for lower electronic states (160 atoms): 205 s on one H100.", "HISS relaxation of the perfect supercell, and band edges in the primitive cell, in our DFT code (160 atoms): 34 s on one H200.", "r²SCAN in our DFT code: both charges' relaxations, the points of both curves, and the searches for lower electronic states (160 atoms): 473 s on 32 vCPUs (Intel Xeon 6975P-C).", "r²SCAN relaxation of the perfect supercell, and band edges in the primitive cell, in our DFT code (160 atoms): 12 s on one H200."]}